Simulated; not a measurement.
{"formula": "SiC", "space_group": "P6_3mc", "property": "point defect", "of": {"defect": "interstitial H"}, "method": {"name": "HSE06 supercell at one k-point, with the atoms held where r²SCAN left them after a search in PBEsol, and corrected for its size", "program": "VASP 6.6.1, with our DFT code for the band gap and the permittivities, and pydefect 0.10.1 for the correction", "known_error": "Hydrogen's levels were 0.09 eV from measured ones on average in eight semiconductors."}, "notes": ["Charges from +1 to −1 were calculated, in a supercell of 288 atoms whose images lie 9.2 Å apart. There, at one mean-value k-point, away from Γ, VASP relaxed twelve defect structures with PBEsol, and then, with r²SCAN, the best at each charge that the defect held. A relaxation stops, often at its first step in the second functional, once it is predicted to gain under 4 meV more in the first or 8 meV in the second, and that gain is counted. One that runs out of steps may have up to 50 meV left. The size correction (after Kumagai and Oba) uses a static permittivity of 9.8 to 10.3 by axis.", "Only its likeliest places were calculated, so a lower one may have been missed. Only the nearest neighbours are listed, so longer bonds may be left out.", "The remaining notes are on the crystal's structure and ground state.", "The gap in r²SCAN is typically 20 to 30% too narrow, by our tests."], "caution": "Some of these results are doubtful; see the notes after them.", "values": {"host_band_gap_eV": 2.87, "stable_charges": [1, -1], "transition_levels": [{"charges": "+1/-1", "above_valence_band_eV": 1.82, "below_conduction_band_eV": 1.05}]}, "structure": {"cell": {"a": 3.078, "c": 40.289}, "sites": [["Si", "2a", 0, 0, 0], ["Si", "2a", 0, 0, 0.125], ["Si", "2a", 0, 0, 0.2501], ["Si", "2b", "1/3", "2/3", 0.0625], ["Si", "2b", "1/3", "2/3", 0.3125], ["Si", "2b", "1/3", "2/3", 0.4376], ["Si", "2b", "1/3", "2/3", 0.6876], ["Si", "2b", "1/3", "2/3", 0.8751], ["C", "2a", 0, 0, 0.0469], ["C", "2a", 0, 0, 0.1719], ["C", "2a", 0, 0, 0.297], ["C", "2b", "1/3", "2/3", 0.1095], ["C", "2b", "1/3", "2/3", 0.3594], ["C", "2b", "1/3", "2/3", 0.4844], ["C", "2b", "1/3", "2/3", 0.7346], ["C", "2b", "1/3", "2/3", 0.9221]], "relaxed_in": "r²SCAN", "starting_structure": "a calculated one from the Materials Project"}, "ground_state": {"method": "r²SCAN", "program": "our DFT code", "energy_above_hull_meV_per_atom": 0, "magnetic_order": "none"}, "notes_on_the_results": {"notes": ["VASP then ran HSE06 on three of the defect's structures and on the perfect cell, with the atoms held. Those are the states that were stable in r²SCAN or might become so, and the hybrid hasn't tested any other charge. The valence-band top is the perfect cell's highest level, moved by r²SCAN's step from its k-point to the true top, and the gap of 2.9 eV is HSE06's by our DFT code.", "As the Fermi level rises through the gap, the defect's charge goes from +1 to −1. (+1/−1) lies 1.82 eV above the valence-band top and 1.05 eV below the conduction-band bottom. It takes more than one electron at once (negative U), and there the charge 0 lies 0.62 eV higher.", "Counting from the valence-band top, the study from r²SCAN's energies, in the same gap, has (+1/−1) at 1.86 eV.", "At a charge of +1, it has 1 C at 1.12 Å. At a charge of −1, it has 4 Si at 1.77 to 1.82 Å.", "HSE06 often makes so wide a gap too narrow, by a few tenths of an eV or, in the widest, by over 2 eV, so levels may lie further from one edge or both than is given, and one just inside the true gap may be missed.", "The remaining notes are on the crystal's structure and ground state.", "One structure of this formula that might lie lower, SiC (a second form in space group R3m, with 98 atoms in its primitive cell), went uncalculated, so the energy above the hull may be too low."]}, "run_times": {"this_property": ["Our DFT code, r²SCAN single point (32 atoms, 64 k-points): 8 s on 4 vCPUs (AMD EPYC).", "Our DFT code, HSE06 single point (32 atoms, 64 k-points): 62 s on 16 vCPUs (AMD EPYC).", "Our DFT code, r²SCAN single point with band energies (32 atoms, 100 k-points, bands at 4 k-points): 11 s on 4 vCPUs (AMD EPYC).", "Our DFT code, r²SCAN DFPT Γ-point phonons, permittivity and Born charges with their ground state (32 atoms, 64 k-points, further k-points of its own for the field's response): 94 s on 16 vCPUs (AMD EPYC).", "pydefect, finite-size charge corrections, 14 runs: 3 to 5 s each on 4 vCPUs, summing to 57 s.", "Its runs, timed or not, include those on the perfect crystal, and the semilocal search for the defect's structures."]}}